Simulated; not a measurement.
{"formula": "CdZn4Se5", "space_group": "R3m", "property": "point defect", "of": {"defect": "interstitial Zn"}, "method": {"name": "r²SCAN supercell at one k-point, searched from several starting structures in PBEsol, corrected for its size, and set against HSE06's band edges", "program": "VASP 6.6.1, with our DFT code for the band edges and the permittivity, and pydefect 0.10.1 for the correction"}, "notes": ["Charges from +2 to 0 were calculated, in a supercell of 70 atoms whose images lie 10.7 Å apart. There, at one mean-value k-point, away from Γ, VASP relaxed seven defect structures with PBEsol, and then, with r²SCAN, the best at each charge that the defect held. A relaxation stops, often at its first step in the second functional, once it is predicted to gain under 4 meV more in the first or 8 meV in the second, and that gain is counted. One that runs out of steps may have up to 50 meV left. The size correction (after Kumagai and Oba) uses a static permittivity of 9.6 to 9.8 by axis.", "Only its likeliest places were calculated, so a lower one may have been missed. Only the nearest neighbours are listed, so longer bonds may be left out.", "The remaining notes are on the crystal's structure and ground state.", "The gap in r²SCAN is typically 20 to 30% too narrow, by our tests."], "caution": "Some of these results are doubtful; see the notes after them.", "values": {"host_band_gap_eV": 1.91, "stable_charges": [2, 0], "further_charges_may_be_stable": true, "transition_levels": [{"charges": "+2/0", "above_valence_band_eV": 1.8, "below_conduction_band_eV": 0.1}], "formation_energy_with_fermi_level_at_valence_band_top_eV": {"+2": -0.79, "0": 2.81}, "formation_energy_with_fermi_level_in_mid_gap_eV": 1.11, "growth_for_these_energies": {"favours_the_defect": "most", "chemical_potentials_from_elements_at_0_K_eV": {"Zn": -0.17}, "in_equilibrium_with": ["the phases into which the crystal would decompose, in its place", "elemental Cd", "solid CdSe from the Materials Project", "solid ZnSe from the Materials Project"]}, "opposite_growth": {"chemical_potentials_from_elements_at_0_K_eV": {"Zn": -1.7}, "in_equilibrium_with": ["the phases into which the crystal would decompose, in its place", "elemental Se", "solid ZnSe from the Materials Project"], "adds_to_formation_energy_eV": 1.53}}, "structure": {"cell": {"a": 4.061, "c": 50.14}, "sites": [["Cd", "3a", 0, 0, 0], ["Zn", "3a", 0, 0, 0.1979], ["Zn", "3a", 0, 0, 0.4018], ["Zn", "3a", 0, 0, 0.5958], ["Zn", "3a", 0, 0, 0.7998], ["Se", "3a", 0, 0, 0.0526], ["Se", "3a", 0, 0, 0.2468], ["Se", "3a", 0, 0, 0.4507], ["Se", "3a", 0, 0, 0.6445], ["Se", "3a", 0, 0, 0.8487]], "relaxed_in": "r²SCAN", "starting_structure": "a calculated one from the Alexandria database"}, "ground_state": {"method": "r²SCAN", "program": "our DFT code", "energy_above_hull_meV_per_atom": 17, "magnetic_order": "none"}, "notes_on_the_results": {"notes": ["Aligned by the mean electrostatic potential, HSE06's valence-band top lies 0.30 eV below r²SCAN's, and its conduction-band bottom 0.22 eV above r²SCAN's, whose gap is 1.39 eV with the supercell's settings. Unless it is said below, a deep level stays put while those edges move, so its depth changes by that edge's shift.", "The level (+2/0) takes more than one electron at once, but there the charge +1 lies 0.03 eV higher by a hydrogen-like estimate, so near that a negative U isn't shown.", "At a charge of +2, it has 4 Se at 2.44 to 2.50 Å. At a charge of 0, it has 4 Se at 2.74 to 3.01 Å, 3 Cd at 2.77 to 2.82 Å and 3 Zn at 2.97 to 3.03 Å.", "These energies put the crystal 17 meV per atom above its competing phases of other formulas, which is within the functional's error, so it is taken as level with them, which narrows the chemical potentials' range or fixes them. From its element at 0 K, whatever else that would form, it costs 0.17 eV less.", "No run was made at a negative charge, since the search stops where PBEsol shows no level of the defect's own for more electrons, so such a state isn't ruled out.", "With the Fermi level less than 0.40 eV above the valence-band top its energy is below zero, so it would form until it had pushed the Fermi level back.", "The remaining notes are on the crystal's structure and ground state.", "Another structure of this formula, one from the Materials Project in space group I-4m2, lies 8 meV per atom below the crystal."], "on_the_method": {"known_error": "This sort of defect wasn't checked systematically, but donors' levels deeper than 0.1 eV were 0.4 eV from measured ones on average, and anion vacancies' 0.6 eV; formation energies were 0.5 eV off for Schottky and Frenkel pairs, nearly all in halides, and a like calculation of neutral oxygen vacancies was 0.8 eV off."}}, "run_times": {"this_property": ["Our DFT code, r²SCAN single point (10 atoms, 49 k-points): 9 s on 4 vCPUs (AMD EPYC).", "Our DFT code, HSE06 single point (10 atoms, 100 k-points): 84 s on 16 vCPUs (AMD EPYC).", "Our DFT code, r²SCAN single point with band energies (10 atoms, 100 k-points, bands at 4 k-points): 11 s on 4 vCPUs (AMD EPYC).", "Our DFT code, r²SCAN DFPT Γ-point phonons, permittivity and Born charges with their ground state (10 atoms, 121 k-points, further k-points of its own for the field's response): 79 s on 16 vCPUs (AMD EPYC).", "pydefect, finite-size charge corrections, 7 runs: 2 to 3 s each on 4 vCPUs (AMD EPYC), summing to 15 s.", "Its runs, timed or not, include those on the perfect crystal, and any on an element, but not those behind its hull of competing phases."]}}